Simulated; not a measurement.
{"material": "Hf0.5Zr0.5O2 with Er on 6.25% of the cation sites and compensating vacancies on 1.56% of the O sites, as a (001) film at +2% biaxial strain", "series": ["Hf0.5Zr0.5O2 with 2 X on cation sites and 1 anion vacancy, in a cell of 32 formula units, as a (001) film at +2% strain: the element X changes", "Hf0.5Zr0.5O2 with 2 Er on cation sites and 1 anion vacancy, in a cell of 32 formula units, as a (001) film: the strain changes", "Fluorite oxides with 2 Er on cation sites and 1 anion vacancy, in a cell of 32 formula units, as a (001) film at +2% strain: the host changes"], "method": "Plane-wave PAW DFT in our DFT code, with static nuclei, in a neutral periodic cell of 32 formula units, Hf15Zr15Er2O63. Structures were searched with the learned potential PET-MAD, which also proposed the steps, and relaxed on r²SCAN+rVV10's forces at the k-point (¼, ¼, ¼). Values in r²SCAN, PBEsol and LDA are each relaxed again in that functional, on its own lattice, and HSE06's are single points on the r²SCAN+rVV10 structures. Energies, gaps and charges are taken on four k-points that include Γ, after a search for lower electronic states, which also tries spin in the main method, and in the others if the gap is narrow. A gap is between the last filled and the first empty level there, a defect's included. The smooth cutoff is centred at 570 eV, or 510 eV in HSE06. The film is a bulk cell with no surfaces, whose plane is held at this strain from the same composition's stress-free polar phase (positive is tensile). It can stretch and shear out of that plane. The polar phase's long axis is a, its polar and spacer layers alternate along b, and its polar axis is c. Space groups are those of the pure oxides. The starting state was tested for a plateau by relaxing its atoms further, towards 0.001 eV/Å, and then its cell if they moved, and any fall of over 0.5 meV per formula unit was kept. The reversed states and any minimum on a route weren't tested so. The cations are in one fixed quasi-random arrangement. The 4f shell of Er is held in the core. Coordinations are Hoppe's effective ones, with their weighted bond lengths. The dopants' and vacancies' sites aren't searched again in the reversed state, so it can differ in energy. Uniform reversal is a climbing elastic band on which the rows of anions along c are held in step, as is the ions' net shift along a and b. The atoms are otherwise free. A barrier is its top over the starting state. That top wasn't tested for a second unstable direction, so a lower way may lie beside it. The polarisation is half the charge that a reversal moves along c, by Berry phases. Those phases, and the images' and the reversed state's energies, are at (¼, ¼, ¼). The steepest slope is the field along c at which the band's own path would run downhill throughout. Nothing is relaxed in a field, so it only estimates the intrinsic coercive field. Real films switch by nuclei and moving walls, at lower fields. The free path holds no atoms, and its barrier depends on the cell's size. It was searched with PET-MAD, on which its way between the saddles rests. The other methods have only the saddle that is highest in the main one.", "known_errors": ["The checks against measurements give mean differences, for r²SCAN+rVV10 unless another method is named. Our marks were set beforehand. A value's is in brackets, and changes between compositions or stresses have to be within 50% of their size, with 80% going the right way.", "The polarisation by the tetragonal route, against spontaneous ones inferred from Y-doped HfO2 films: 12% off on 3 values (mark 20%). This met our marks.", "That polarisation, against √3 times the remanent one of (111) HfO2 films with Ce, Y or Zr: 2.1 times as large on 5 values (mark 20%); the changes are 46% off; 2 of 2 go the right way. This missed our marks. A remanent value counts only the part of a film that is polar and switches.", "The steepest slope of a uniform reversal's energy against its polarisation, on the route where it's least, against the coercive fields along c of (111) HfO2 films with Ce, Y or Zr: 7.7 times as large on 5 values (mark 50%). This missed our marks. Films switch by nuclei and moving walls.", "Barriers have no measured values. Other dopants weren't checked, nor the effects of vacancies or strain.", "VASP's r²SCAN+rVV10 differs by 4% on 22 barriers (of 74 meV per formula unit on average).", "In undoped crystals, on 24 barriers (of 106 meV per formula unit on average), the differences from the RPA are 5% for r²SCAN+rVV10, 7% for r²SCAN, 5% for PBEsol, 9% for LDA and 12% for HSE06.", "The free path is searched twice, the second time harder, and the lower sound one is kept. ", "Our DFT code warns that the Berry phases' mesh is coarse, but 2×2×4 k-points changed 15 polarisations by 0.3% at most.", "Another quasi-random arrangement of the dopants changed 48 uniform barriers by 11% on average, and 37 meV per formula unit at most."], "doubts": ["Some of these results are doubtful; see the notes after them."], "starting_state": {"r²SCAN+rVV10": {"a_b_c_A": [5.366, 5.156, 5.03], "angles_deg": [89.7, 90.0, 90.0], "volume_per_cation_site_A3": 34.79, "by_element": {"Er": {"coordination": 6.3, "bond_A": 2.266, "bader_charge_e": 2.21}, "Hf": {"coordination": 6.6, "bond_A": 2.143, "bader_charge_e": 2.73}, "Zr": {"coordination": 6.5, "bond_A": 2.152, "bader_charge_e": 2.69}, "O": {"coordination": 3.3, "bond_A": 2.152, "bader_charge_e": -1.36}}, "mean_anion_shifts_from_fluorite_A": {"tetragonal_along_a": 0.368, "polar_along_c": 0.252, "antipolar_along_c": 0.256}, "mean_stress_in_the_plane_GPa": 8.1}, "gap_eV": {"r²SCAN+rVV10": 3.76, "HSE06": 4.88}}, "uniform_reversal": {"by the tetragonal structure": {"motion": "The threefold oxygens go back through their fluorite sites, and the same layers end polar.", "barrier_meV_per_formula_unit": {"r²SCAN+rVV10": 44.5, "LDA": 45.7, "HSE06": 39.6}, "polarisation_uC_per_cm2": {"r²SCAN+rVV10": 42.1, "r²SCAN": 39.5, "PBEsol": 42.9, "LDA": 46.3}, "reversed_state's_energy_meV_per_formula_unit": {"r²SCAN+rVV10": 13.1, "r²SCAN": 12.8, "PBEsol": 12.1, "LDA": 11.8}, "no_field": "In r²SCAN+rVV10, r²SCAN, PBEsol and LDA the band takes another way, or is too irregular for one.", "r²SCAN+rVV10": {"tetragonal_minimum": "none, so the band may pass by other structures", "note": "A structure on the way lies below both polar states, so they're only metastable against it.", "anions'_mean_travel_against_the_cations_A": 0.496, "effective_charge_of_an_anion_over_that_travel_e": -1.87, "images": {"charge_switched_uC_per_cm2": [0.0, 4.4, 9.6, 14.9, 20.6, 26.5, 32.4, 41.1, 45.2, 44.1, 43.4, 43.2, 42.9, 43.1, 44.1, 45.0, 45.4, 45.6, 45.4, 50.1, 55.6, 61.7, 66.7, 71.8, 76.7, 81.2, 84.2], "energy_meV_per_formula_unit": [0.0, 4.9, 13.7, 19.2, 18.9, 10.8, -2.6, -36.1, -54.3, -33.8, -1.6, 16.0, 30.1, 39.5, 44.2, 43.1, 36.5, 22.6, 3.4, 2.8, 17.4, 25.6, 29.2, 27.9, 23.9, 17.4, 13.1], "largest_force_left_eV_per_A": 0.07}}, "top": {"r²SCAN+rVV10": {"a_b_c_A": [5.366, 5.156, 5.058], "angles_deg": [90.8, 93.9, 90.0], "volume_per_cation_site_A3": 34.9, "by_element": {"Er": {"coordination": 6.5, "bond_A": 2.268, "bader_charge_e": 2.21}, "Hf": {"coordination": 6.0, "bond_A": 2.119, "bader_charge_e": 2.73}, "Zr": {"coordination": 5.8, "bond_A": 2.127, "bader_charge_e": 2.68}, "O": {"coordination": 3.0, "bond_A": 2.131, "bader_charge_e": -1.36}}, "mean_anion_shifts_from_fluorite_A": {"tetragonal_along_a": 0.33, "polar_along_c": -0.009, "antipolar_along_c": -0.041}, "mean_stress_in_the_plane_GPa": 6.0}, "gap_eV": {"r²SCAN+rVV10": 4.23, "HSE06": 5.34}}}, "with the layers changing roles": {"motion": "The spacer layers turn polar as the polar ones turn into spacers. Halfway is the Pbcn structure, or the tetragonal one where the antipolar shift vanishes.", "barrier_meV_per_formula_unit": {"r²SCAN+rVV10": 20.2, "r²SCAN": 9.6, "PBEsol": 13.9, "HSE06": 7.8}, "HSE06_along_the_band": {"about": "The r²SCAN+rVV10 top is image 4, where the start is 0. HSE06 was run on each inner image whose r²SCAN+rVV10 energy over the start is positive and exceeds 80% of HSE06's at that top, and its highest counts as its top. Its own path wasn't relaxed.", "energy_by_image_meV_per_formula_unit": {"2": 4.8, "3": 7.8, "4": 7.8, "5": -11.0, "9": -8.8, "10": 5.6, "11": 6.7, "the band's end": 7.5}}, "polarisation_uC_per_cm2": {"r²SCAN+rVV10": 41.7, "r²SCAN": 38.7, "PBEsol": 42.2, "LDA": 46.0}, "steepest_slope_as_a_field_there_and_back_MV_per_cm": {"r²SCAN+rVV10": [21.8, 17.9], "r²SCAN": [24.4, 19.6], "PBEsol": [24.1, 20.6]}, "reversed_state's_energy_meV_per_formula_unit": {"r²SCAN+rVV10": 8.3, "r²SCAN": 6.7, "PBEsol": 8.7, "LDA": 10.7}, "no_field": "In LDA the band takes another way, or is too irregular for one.", "antipolar_shift_near_halfway_A": {"r²SCAN+rVV10": 0.23, "r²SCAN": 0.24, "PBEsol": 0.24, "LDA": 0.25}, "r²SCAN+rVV10": {"note": "A structure on the way lies below both polar states, so they're only metastable against it.", "anions'_mean_travel_against_the_cations_A": 0.491, "effective_charge_of_an_anion_over_that_travel_e": -1.87, "images": {"charge_switched_uC_per_cm2": [0.0, 3.4, 7.1, 11.6, 17.4, 28.9, 39.1, 48.1, 55.4, 65.0, 76.4, 79.7, 83.4], "energy_meV_per_formula_unit": [0.0, 3.3, 10.8, 17.1, 20.2, 6.8, -25.6, -41.7, -9.3, 6.5, 12.9, 11.1, 8.3], "largest_force_left_eV_per_A": 0.05}}, "top": {"r²SCAN+rVV10": {"a_b_c_A": [5.366, 5.156, 5.078], "angles_deg": [89.7, 93.3, 90.0], "volume_per_cation_site_A3": 35.06, "by_element": {"Er": {"coordination": 6.4, "bond_A": 2.268, "bader_charge_e": 2.21}, "Hf": {"coordination": 6.3, "bond_A": 2.123, "bader_charge_e": 2.73}, "Zr": {"coordination": 6.1, "bond_A": 2.127, "bader_charge_e": 2.69}, "O": {"coordination": 3.2, "bond_A": 2.133, "bader_charge_e": -1.36}}, "mean_anion_shifts_from_fluorite_A": {"tetragonal_along_a": 0.377, "polar_along_c": 0.15, "antipolar_along_c": 0.227}, "mean_stress_in_the_plane_GPa": 4.6}, "gap_eV": {"r²SCAN+rVV10": 3.81, "HSE06": 4.93}}}, "across the cation planes": {"motion": "The threefold oxygens go on through a plane of cations, by the Pbcm structure. That moves charge the opposite way to the other two routes.", "barrier_meV_per_formula_unit": {"r²SCAN+rVV10": 152.6, "r²SCAN": 170.3, "PBEsol": 154.2, "LDA": 143.3, "HSE06": 189.4}, "polarisation_uC_per_cm2": {"r²SCAN+rVV10": 68.9, "r²SCAN": 71.0, "PBEsol": 68.6, "LDA": 67.0}, "steepest_slope_as_a_field_there_and_back_MV_per_cm": {"r²SCAN+rVV10": [16.6, 15.5], "r²SCAN": [17.5, 16.8], "PBEsol": [16.7, 15.8], "LDA": [16.6, 15.5]}, "reversed_state's_energy_meV_per_formula_unit": {"r²SCAN+rVV10": 4.3, "r²SCAN": 4.5, "PBEsol": 3.9, "LDA": 3.5}, "r²SCAN+rVV10": {"anions'_mean_travel_against_the_cations_A": 0.732, "effective_charge_of_an_anion_over_that_travel_e": -2.08, "images": {"charge_switched_uC_per_cm2": [0.0, 8.0, 18.8, 32.5, 49.8, 68.8, 87.7, 104.8, 119.0, 129.7, 137.9], "energy_meV_per_formula_unit": [0.0, 8.5, 41.1, 88.5, 133.0, 152.5, 134.2, 89.5, 41.9, 12.6, 4.3], "largest_force_left_eV_per_A": 0.04}}, "top": {"r²SCAN+rVV10": {"a_b_c_A": [5.366, 5.156, 4.87], "angles_deg": [90.4, 90.0, 90.0], "volume_per_cation_site_A3": 33.68, "by_element": {"Er": {"coordination": 6.4, "bond_A": 2.283, "bader_charge_e": 2.2}, "Hf": {"coordination": 6.4, "bond_A": 2.139, "bader_charge_e": 2.72}, "Zr": {"coordination": 6.3, "bond_A": 2.154, "bader_charge_e": 2.67}, "O": {"coordination": 3.2, "bond_A": 2.142, "bader_charge_e": -1.35}}, "mean_anion_shifts_from_fluorite_A": {"tetragonal_along_a": 0.358, "polar_along_c": 0.599, "antipolar_along_c": 0.599}, "mean_stress_in_the_plane_GPa": 8.9}, "gap_eV": {"r²SCAN+rVV10": 3.53, "HSE06": 4.65}}}}, "easiest_uniform_route": {"r²SCAN+rVV10": "with the layers changing roles", "HSE06": "with the layers changing roles"}, "lowest_free_path_found": {"search": "PET-MAD relaxed 14 paths, towards 3 reversed states. The one that was kept, by its r²SCAN+rVV10 top, began as the route with the layers changing roles, taken as a moving front. It has 2 high summits in PET-MAD, of which r²SCAN+rVV10 refined 2.", "barrier_meV_per_formula_unit": {"r²SCAN+rVV10": 12.3, "r²SCAN": 7.2, "PBEsol": 10.3, "LDA": 17.1}, "note": "Its rows of oxygen are in step at its top, as at a saddle of uniform reversal, though a single atom can lead the motion there. That top is lower than the bands above found.", "PET-MAD": {"deepest_well_on_the_way_under_both_polar_states_meV_per_formula_unit": 57}, "r²SCAN+rVV10": {"barrier_eV_per_cell": 0.39, "rows_of_oxygen_at_the_top": {"under a fifth of the way": 0, "on their way": 0, "over four fifths of the way": 16}}, "top": {"r²SCAN+rVV10": {"a_b_c_A": [5.366, 5.156, 5.053], "angles_deg": [89.9, 92.4, 90.0], "volume_per_cation_site_A3": 34.92, "by_element": {"Er": {"coordination": 6.3, "bond_A": 2.258, "bader_charge_e": 2.21}, "Hf": {"coordination": 6.3, "bond_A": 2.123, "bader_charge_e": 2.73}, "Zr": {"coordination": 6.4, "bond_A": 2.141, "bader_charge_e": 2.69}, "O": {"coordination": 3.2, "bond_A": 2.139, "bader_charge_e": -1.36}}, "mean_anion_shifts_from_fluorite_A": {"tetragonal_along_a": 0.385, "polar_along_c": -0.203, "antipolar_along_c": 0.266}, "mean_stress_in_the_plane_GPa": 5.4}, "gap_eV": {"r²SCAN+rVV10": 3.87, "HSE06": 5.0}}}, "changes": {"from": "Hf0.5Zr0.5O2 with Er on 6.25% of the cation sites and compensating vacancies on 1.56% of the O sites, as a (001) film at 0% biaxial strain", "the barrier to uniform reversal by the tetragonal structure, in meV per formula unit": {"r²SCAN+rVV10": -2.8, "LDA": 5.0, "HSE06": -6.2, "methods_agree_on_the_sign": "no among these, but there is no value in r²SCAN and PBEsol"}, "the barrier to uniform reversal with the layers changing roles, in meV per formula unit": "Not compared, as the two cases' bands pass by different structures halfway.", "the barrier to uniform reversal across the cation planes, in meV per formula unit": {"r²SCAN+rVV10": 2.2, "r²SCAN": 8.1, "PBEsol": 1.6, "LDA": -7.0, "HSE06": 9.3, "methods_agree_on_the_sign": "no"}, "the barrier on the lowest free path found, in meV per formula unit": {"r²SCAN+rVV10": -21.5, "r²SCAN": -26.0, "PBEsol": -20.6, "LDA": -16.6, "methods_agree_on_the_sign": "yes", "note": "The other case's record lists a doubt on this. The two paths lead to different reversed states, by different routes, which the methods can rank differently. The two paths differ in kind, as only one has its rows in step at its top."}, "the polarisation that reverses by the tetragonal structure, in μC/cm²": {"r²SCAN+rVV10": -6.8, "r²SCAN": -7.7, "PBEsol": -6.6, "LDA": -5.1, "methods_agree_on_the_sign": "yes"}, "the polarisation that reverses across the cation planes, in μC/cm²": {"r²SCAN+rVV10": 2.3, "r²SCAN": 3.3, "PBEsol": 2.2, "LDA": 0.6, "methods_agree_on_the_sign": "yes"}}, "r²SCAN+rVV10_structure_at_the_top_with_the_layers_changing_roles": {"cell_A": [[10.732, 0.0, 0.0], [0.0, 10.311, 0.0], [-0.585, 0.052, 10.138]], "fractional_positions": {"Er": "0.0055 0.0092 0.0051; 0.2366 0.5058 0.2675", "Hf": "0.0247 0.0116 0.5024; 0.9793 0.2608 0.7675; 0.0191 0.5101 0.5017; 0.9857 0.7480 0.2560; 0.2740 0.2374 0.5041; 0.2701 0.7406 0.5018; 0.5036 0.2433 0.2655; 0.4839 0.2656 0.7711; 0.5103 0.5158 0.0037; 0.5169 0.5150 0.4958; 0.4841 0.7551 0.2602; 0.7353 0.9857 0.7720; 0.7582 0.2401 0.0016; 0.7766 0.2344 0.5059; 0.7610 0.7351 0.0023", "Zr": "0.9846 0.2502 0.2580; 0.0101 0.5135 0.0040; 0.9802 0.7522 0.7586; 0.2342 0.0021 0.2621; 0.2335 0.9852 0.7648; 0.2508 0.2304 0.9856; 0.2319 0.5003 0.7574; 0.2582 0.7372 0.0047; 0.5077 0.0145 0.0039; 0.5269 0.0124 0.5076; 0.4813 0.7517 0.7602; 0.7411 0.0031 0.2542; 0.7334 0.4999 0.2597; 0.7302 0.4988 0.7558; 0.7711 0.7406 0.4977", "O": "0.1515 0.1402 0.1295; 0.1152 0.1427 0.3781; 0.1813 0.1105 0.6171; 0.1105 0.1406 0.8675; 0.0745 0.3944 0.1652; 0.1681 0.3947 0.4355; 0.0643 0.4045 0.6743; 0.1615 0.3961 0.9211; 0.1360 0.6440 0.1226; 0.1133 0.6408 0.3767; 0.1577 0.6290 0.6205; 0.1040 0.6319 0.8717; 0.0707 0.9028 0.1847; 0.1801 0.9022 0.4252; 0.0669 0.8993 0.6692; 0.1563 0.8845 0.9152; 0.3961 0.1515 0.1222; 0.3710 0.1140 0.3754; 0.4337 0.1449 0.6188; 0.3565 0.1134 0.8712; 0.4081 0.3653 0.3882; 0.3165 0.3483 0.6739; 0.4042 0.3603 0.9289; 0.3952 0.6188 0.1253; 0.3700 0.6253 0.3791; 0.4065 0.6198 0.6235; 0.3561 0.6158 0.8755; 0.3205 0.8548 0.1690; 0.4286 0.8560 0.4225; 0.3207 0.8477 0.6673; 0.4070 0.8611 0.9156; 0.6427 0.1400 0.1307; 0.6234 0.1403 0.3826; 0.6830 0.1100 0.6235; 0.6040 0.1370 0.8778; 0.5547 0.4038 0.1697; 0.6658 0.3929 0.4191; 0.5636 0.4024 0.6647; 0.6519 0.3912 0.9139; 0.6447 0.6311 0.1240; 0.6122 0.6395 0.3726; 0.6552 0.6269 0.6185; 0.6068 0.6378 0.8757; 0.5647 0.9092 0.1713; 0.6771 0.8973 0.4135; 0.5698 0.8988 0.6737; 0.6554 0.8941 0.9276; 0.8854 0.1231 0.1330; 0.8673 0.1057 0.3820; 0.9313 0.1392 0.6195; 0.8502 0.1197 0.8718; 0.8124 0.3542 0.1655; 0.9181 0.3551 0.4149; 0.8154 0.3503 0.6703; 0.9074 0.3561 0.9245; 0.8936 0.6187 0.1232; 0.8631 0.6100 0.3729; 0.9067 0.6209 0.6222; 0.8531 0.6097 0.8750; 0.8185 0.8475 0.1699; 0.9308 0.8479 0.4235; 0.8173 0.8494 0.6666; 0.8961 0.8517 0.9099"}}, "notes_on_the_results": {"doubts": ["In r²SCAN+rVV10 the band by the tetragonal structure passes through a structure 54 meV per formula unit below both polar states. The barrier that is given counts from the start, and the climb out of that structure is larger.", "In r²SCAN the band by the tetragonal structure falls into another phase, and has its top between two forms of that, so its top (38.2 meV per formula unit) isn't counted as this route's barrier.", "In PBEsol the band by the tetragonal structure falls into another phase, and has its top between two forms of that, so its top (39.6 meV per formula unit) isn't counted as this route's barrier.", "In r²SCAN+rVV10 the band with the layers changing roles passes through a structure 42 meV per formula unit below both polar states. The barrier that is given counts from the start, and the climb out of that structure is larger.", "The free path reaches the same state as the route with the layers changing roles over a lower top whose rows are also in step, so that band's barrier may be only an upper bound. The rest of the free path needn't be uniform, though.", "In LDA the band with the layers changing roles settled on another way than in r²SCAN+rVV10, so its top (22.0 meV per formula unit) isn't counted as this route's barrier.", "In PET-MAD the free path passes through a structure 57 meV per formula unit below both polar states. The barrier that is given counts from the start, and the climb out of that structure is larger.", "The structure found as the free path's top lies no higher than an end of its path in HSE06 (5.5 meV per formula unit), so it's no top there, and isn't given as a barrier."]}, "run_times": ["tighter r²SCAN+rVV10 relaxations of the phases in our DFT code, 6 runs (95 atoms): 59 to 115 s each on 8 vCPUs (AMD EPYC 9755, Intel Xeon, Intel Xeon 6975P-C).", "one route's r²SCAN+rVV10 relaxations and elastic bands in our DFT code, with starts and steps from PET-MAD, 3 runs (95 atoms): 764 to 2,753 s each on 8 vCPUs (AMD EPYC 9755).", "a search for paths with PET-MAD, and its r²SCAN+rVV10 saddles in our DFT code, 2 runs (95 atoms): 1,565 to 2,724 s each on 16 vCPUs (Intel Xeon 6975P-C).", "r²SCAN+rVV10 single points in our DFT code, with a search for lower electronic states and Bader charges (95 atoms): 2,108 s on 8 vCPUs (AMD EPYC 9755).", "the phases, bands and saddle relaxed again in r²SCAN, in our DFT code, with steps from PET-MAD (95 atoms): 3,384 s on 8 vCPUs (AMD EPYC 9755).", "tighter r²SCAN relaxations of the phases in our DFT code (95 atoms): 375 s on 8 vCPUs (AMD EPYC 9755).", "r²SCAN single points in our DFT code, with a search for lower electronic states (95 atoms): 1,381 s on 8 vCPUs (AMD EPYC 9755).", "the phases, bands and saddle relaxed again in PBEsol, in our DFT code, with steps from PET-MAD (95 atoms): 5,243 s on 8 vCPUs (AMD EPYC 9755).", "tighter PBEsol relaxations of the phases in our DFT code (95 atoms): 179 s on 8 vCPUs (AMD EPYC 9755).", "PBEsol single points in our DFT code, with a search for lower electronic states (95 atoms): 470 s on 8 vCPUs (AMD EPYC 9755).", "the phases, bands and saddle relaxed again in LDA, in our DFT code, with steps from PET-MAD (95 atoms): 4,575 s on 8 vCPUs (AMD EPYC 9755).", "tighter LDA relaxations of the phases in our DFT code (95 atoms): 213 s on 8 vCPUs (AMD EPYC 9755).", "LDA single points in our DFT code, with a search for lower electronic states (95 atoms): 506 s on 8 vCPUs (AMD EPYC 9755).", "HSE06 single points in our DFT code, with a search for lower electronic states, 3 runs (95 atoms): 15 to 79 s each on one H100.", "r²SCAN+rVV10 single points in our DFT code, with a search for lower electronic states and Berry phases (95 atoms): 3,208 s on 8 vCPUs (AMD EPYC 9755).", "r²SCAN single points in our DFT code, with a search for lower electronic states and Berry phases (95 atoms): 4,117 s on 8 vCPUs (AMD EPYC 9755).", "PBEsol single points in our DFT code, with a search for lower electronic states and Berry phases (95 atoms): 2,214 s on 8 vCPUs (AMD EPYC 9755).", "LDA single points in our DFT code, with a search for lower electronic states and Berry phases (95 atoms): 2,815 s on 8 vCPUs (AMD EPYC 9755)."]}